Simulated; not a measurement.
{"formula": "In2TiTa2S6", "space_group": "C2/m", "property": "plasma frequency and Fermi velocity", "method": {"name": "r²SCAN", "program": "The DFT code and BoltzTraP2 26.3.1", "known_error": "In our tests on 28 metals, its plasma frequencies missed the measured ones by 13% in the median and were mostly too high, most of all in the magnets Fe and FeSn, at 1.7 and 2.6 times the measured."}, "notes": ["BoltzTraP2 interpolated the bands from 1904 irreducible k-points. The sums over the Fermi surface are at 300 K, without spin–orbit coupling. The plasma frequency is Drude's, unscreened. All electrons are taken to have one mean free path λ, which isn't calculated. Correlations that make electrons heavier are left out."], "values": {"plasma_frequency_eV": 2.37, "rms_fermi_velocity_1e5_m_per_s": 3.84, "resistivity_times_mean_free_path_1e-16_ohm_m2": 36.4, "lowest_plasma_frequency_eV": 1.62, "highest_plasma_frequency_eV": 3.34, "resistivity_times_mean_free_path_along_best_axis_1e-16_ohm_m2": 21.1, "resistivity_times_mean_free_path_along_worst_axis_1e-16_ohm_m2": 61.0}, "structure": {"cell": {"a": 5.947, "b": 10.275, "c": 8.339, "beta": 104.65}, "sites": [["In", "4g", 0, 0.2765, 0], ["Ti", "2c", 0, 0, 0.5], ["Ta", "4h", 0, 0.3591, 0.5], ["S", "4i", 0.3857, 0, 0.7001], ["S", "8j", 0.1044, 0.1688, 0.326]], "relaxed_in": "r²SCAN", "starting_structure": "a calculated one from the Alexandria database"}, "ground_state": {"method": "r²SCAN", "program": "dft", "energy_above_hull_meV_per_atom": 111, "magnetic_order": "none"}, "notes_on_the_results": {"notes": ["The plasma frequency is 3.34 eV at 3° from a, 1.77 along b and 1.62 at 3° from the normal to the ab plane, with a root mean square of 2.37. On their own k-mesh, these sums have 0.33 states per eV and atom at the Fermi level.", "The resistivity times λ is 21.1 × 10⁻¹⁶ Ω m² at 5° from a, 53.5 along b and 61.0 at 5° from the normal to the ab plane, with a harmonic mean of 36.4."]}, "run_times": {"this_property": ["r²SCAN single point with band energies, 7 runs (11 atoms, 192 k-points): from 9 s (bands at 88 k-points) to 32 s (bands at 632 k-points) on 16 vCPUs, summing to 2.4 min.", "BoltzTraP2, band interpolation and Boltzmann transport, 4 runs (11 atoms, 4 bands): from 4 s (88 irreducible k-points) to 27 s (1,904 irreducible k-points) on 4 vCPUs (AMD EPYC), summing to 41 s.", "Together these used 40 vCPU-minutes."]}}